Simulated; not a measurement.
{"formula": "NaTlIn2Br8", "space_group": "R32", "property": "spin–orbit splittings at the band edges", "method": {"name": "r²SCAN with spin–orbit coupling", "program": "dft", "known_error": "In our tests on 11 semiconductors with no atom heavier than tellurium, r²SCAN's split-off energies were typically 5% under the measured ones (in Carrier and Wei, arXiv:cond-mat/0403409), while its gaps are usually too narrow, and its spin splittings have had only one test against measurement (Sakano et al., arXiv:1205.3005)."}, "notes": ["The bands, and so the gap, were made self-consistent with spin–orbit coupling, with no atom moved.", "Coordinates of k are in the reciprocal axes of the conventional cell.", "The remaining notes are on the crystal's structure and ground state.", "Without spin–orbit coupling, the gap in r²SCAN+rVV10 of a halide of Tl or Pb is typically about 10% too narrow.", "With spin–orbit coupling a gap in r²SCAN+rVV10 is usually too narrow, so it needn't be nearer the real one than the gap without."], "values": {"r²SCAN_gap_without_the_coupling_eV": 3.41, "r²SCAN_gap_with_the_coupling_eV": 3.29, "valence_top_at": "near k = (0, 0, 0.88)", "conduction_bottom_at": "Γ", "valence_spin_splitting_meV": 80, "valence_spin_splitting_coefficient_α_eV_Å": 0.36, "conduction_spin_splitting_meV": 0, "conduction_spin_splitting_coefficient_α_eV_Å": 0.06}, "structure": {"cell": {"a": 6.791, "c": 30.39}, "sites": [["Na", "3a", 0, 0, 0], ["Tl", "3b", 0, 0, 0.5], ["In", "6c", 0, 0, 0.2451], ["Br", "6c", 0, 0, 0.1625], ["Br", "18f", 0.0101, 0.3132, 0.6031]], "relaxed_in": "r²SCAN+rVV10", "starting_structure": "a calculated one from the Alexandria database"}, "ground_state": {"method": "r²SCAN+rVV10", "program": "dft", "energy_above_hull_meV_per_atom": 62, "magnetic_order": "none"}, "notes_on_the_results": {"notes": ["Without the coupling, neither edge is a threefold level that lies clear of the other bands, so no split-off energy is given.", "Spins at the valence edge: the band's two branches lie 80 meV apart. The edge lies 0.129 Å⁻¹ from the zone-boundary point k = (0, 0, 1.5), where time reversal makes them meet, and 27 meV higher than the band there. Near that point they part by 2αk, with a linear coefficient α of 0.36 eV Å along [0 0 1] and next to nothing across it. The spins keep mostly to one axis, along [0 0 1]. Their component along it makes up 100% of their squared length, with each direction of k weighted by its splitting squared. Rashba's pattern makes up 0% of the spins' squared length, with the same weights.", "Spins at the conduction edge: the band's two branches lie within 1 meV of each other. Near Γ they part by 2αk, with a linear coefficient α of 0.06 eV Å along [0 0 1] and under 0.05 across it. The spins point towards the point or away from it, in a radial pattern, one way where k lies along [0 0 1] and the other way where it lies across that. Their component along any one axis makes up at most 58% of their squared length, with each direction of k weighted by its splitting squared. Rashba's pattern makes up 0% of the spins' squared length, with the same weights."]}, "run_times": {"this_property": ["r²SCAN single point, 2 runs (12 atoms): 9 s (25 k-points) and 19 s (108 k-points) on 4 vCPUs (Intel Xeon).", "r²SCAN single point with band energies, 3 runs (12 atoms, 25 k-points): from 15 s (bands at 7 k-points) to 31 s (bands at 40 k-points) on 4 vCPUs (Intel Xeon), summing to 64 s.", "r²SCAN+SOC single point with band energies (12 atoms, 25 k-points, with a search for the band edges over many further k-points): 24 s on 16 vCPUs (AMD EPYC).", "Together these used 13 vCPU-minutes."]}}